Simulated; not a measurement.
{"formula": "CdCrPuO6", "space_group": "P-31c", "property": "Bader charges", "method": {"name": "r²SCAN+U (U = 1 eV on Cr and 1 eV on Pu), with Bader's analysis of the density", "program": "our DFT code", "known_error": "In our tests on over 100 crystals, our DFT code's and VASP's mean charges of an element differed by 0.01 e in the median, and by about 0.3 e at most, in perchlorates, where our DFT code's match a calculation with all the electrons."}, "notes": ["A Bader charge is not an oxidation state: in a salt it's usually smaller, and in an alloy it also counts how the atoms share the space.", "Our own script averages the atoms' charges, and gives any maximum of the density on a bond between two like atoms of a non-metal or metalloid to those atoms.", "The values leave out spin–orbit coupling.", "The remaining notes are on the crystal's structure and ground state.", "In our tests on oxides, the gap in r²SCAN with a U missed measured ones by 0.5 eV on average, and was about as often too wide as too narrow.", "r²SCAN+U can choose the wrong magnetic order, or give one to a crystal that really has none."], "caution": "The crystal's structure or ground state is in some doubt; see the notes after the results.", "values": {"mean_charges_e": {"Cd": 1.45, "Cr": 1.9, "Pu": 2.72, "O": -1.01}, "mean_basin_volumes_Å3": {"Cd": 14.4, "Cr": 7.5, "Pu": 13.3, "O": 13.1}}, "structure": {"cell": {"a": 5.24, "c": 9.589}, "sites": [["Cd", "2b", 0, 0, 0], ["Cr", "2c", "1/3", "2/3", 0.25], ["Pu", "2d", "2/3", "1/3", 0.25], ["O", "12i", 0.0071, 0.3617, 0.1394]], "relaxed_in": "r²SCAN+U (U = 1 eV on Cr and 1 eV on Pu)", "starting_structure": "a calculated one from the Alexandria database"}, "ground_state": {"method": "r²SCAN+U", "program": "our DFT code", "energy_above_hull_meV_per_atom": 218, "magnetic_order": "ferromagnetic"}, "notes_on_the_results": {"notes": ["The remaining notes are on the crystal's structure and ground state.", "The ground state's moments on plutonium are the spins alone, without the orbital moments that spin–orbit coupling brings. The real moments on plutonium, and their order, may be quite different, or they may vanish."]}, "run_times": {"this_property": ["Our DFT code, r²SCAN+U single point with Bader charges (18 atoms, 192 k-points, spin-polarised): 61 s on 16 vCPUs (Intel Xeon)."]}}